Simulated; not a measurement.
{"formula": "MoC3OS2Cl7", "space_group": "Pc", "property": "magnetic ordering temperature, exchange couplings and magnons", "method": {"name": "r²SCAN+U+rVV10 (U = 2.7 eV on Mo) fit to collinear orders' energies, with a classical Monte Carlo", "program": "The DFT code and UppASD 6.0.2", "known_error": "On oxides and fluorides with a U it was mostly too low, and came within a quarter of the measured ordering temperature for 7 of 9 in our first test but only 1 of 11 in a second, where it gave 0.1 to 2 times the measured one, and it was far too high for a ferromagnetic iodide."}, "notes": ["These values belong to the calculated collinear order, which may well not be the real one, and another order would have others.", "The couplings are from the energies of collinear orders, with the relaxed crystal held. 14 runs were made, in cells of up to 56 atoms. The k-meshes have 8 to 16 points.", "The remaining notes are on the crystal's structure and ground state.", "r²SCAN+U+rVV10 can choose the wrong magnetic order, or give one to a crystal that really has none.", "A U can give moments to a compound with one d electron that really has none, as it does the metal SrVO₃, and VO₂, whose ions really pair."], "caution": "Some of these results are doubtful; see the notes after them.", "values": {"curie_temperature_K": null}, "structure": {"cell": {"a": 8.227, "b": 9.825, "c": 8.111, "beta": 108.6}, "sites": [["Mo", "2a", 0, 0.2311, 0], ["C", "2a", 0.3794, 0.3147, 0.6447], ["C", "2a", 0.5205, 0.3414, 0.5901], ["C", "2a", 0.5885, 0.2274, 0.5338], ["O", "2a", 0.976, 0.3606, 0.8649], ["S", "2a", 0.3149, 0.1504, 0.642], ["S", "2a", 0.498, 0.074, 0.5475], ["Cl", "2a", 0.0367, 0.3264, 0.2758], ["Cl", "2a", 0.2655, 0.4343, 0.7068], ["Cl", "2a", 0.3021, 0.1911, 0.1035], ["Cl", "2a", 0.6033, 0.4997, 0.5924], ["Cl", "2a", 0.7162, 0.1851, 0.9919], ["Cl", "2a", 0.7496, 0.2327, 0.4495], ["Cl", "2a", 0.9839, 0.0349, 0.8289]], "relaxed_in": "r²SCAN+U+rVV10 (U = 2.7 eV on Mo)", "starting_structure": "a measured one from the Crystallography Open Database"}, "ground_state": {"method": "r²SCAN+U+rVV10", "program": "dft", "energy_above_hull_meV_per_atom": 121, "magnetic_order": "ferromagnetic", "kind_of_order_is_decided_in_this_method": false}, "notes_on_the_results": {"notes": ["The fit is too poor for any of the figures below to be given as a value. Such a misfit comes from couplings of more than two spins, from orbitals that are filled differently in different orders, or from longer couplings than could be fitted.", "They are fitted to E = −Σ J e·e over pairs of unit vectors, so a positive J favours parallel spins. There are 5 couplings, out to 9.1 Å, which take in those of longer bonds. Of the couplings, 2 are too small to tell from none, and taken as none. The fit misses the energies by 0.00 meV per spin, where those energies span 0.01 meV per spin. The spins are Mo 1.0 μB, by the orders' net moments.", "No coupling reaches 0.01 meV, so its spins are as good as free, and there are no values.", "The remaining notes are on the crystal's structure and ground state.", "Its volume ends 5% smaller than in the measured structure from which it began. The calculation leaves out thermal and zero-point expansion.", "The magnetic order is undecided, since the lowest states are too close to rank with confidence.", "The gap in r²SCAN+U+rVV10 may be too narrow, but a U on Mo or W can also open a gap in a crystal that is really a metal."]}, "run_times": {"this_property": ["r²SCAN+U+rVV10 single point, 14 runs (spin-polarised): from 12 s (28 atoms, 16 k-points) to 77 s (56 atoms, 12 k-points) on 16 vCPUs, summing to 8.9 min."]}}